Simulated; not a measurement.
{"formula": "SrTe2", "space_group": "I4/mcm", "property": "band gap", "method": {"name": "HSE06, without phonons or spin–orbit coupling, but for the values that name the coupling", "program": "dft"}, "notes": ["HSE06's band edges were sought on its k-mesh, at points where the ground state's bands lie at or near their edges, and where its own levels pointed to a narrower gap. So a place that symmetry doesn't fix is usually taken from those bands, and is only rough.", "The change that spin–orbit coupling makes to the gap is from HSE06 made self-consistent with it.", "In our tests on 16 gaps under 4 eV, HSE06 with the coupling was 0.2 eV narrower than measured on average, and it can be 1 eV narrower in an ionic crystal.", "Coordinates of k are in the reciprocal axes of the conventional cell."], "structure": {"cell": {"a": 7.025, "c": 8.377}, "sites": [["Sr", "4a", 0, 0, 0.25], ["Te", "8h", 0.1403, 0.6403, 0]], "relaxed_in": "r²SCAN+rVV10", "starting_structure": "a calculated one, made by putting other elements into a structure from the Materials Project or the Crystallography Open Database and relaxing it with the learned potential PET-OMat"}, "values": {"band_gap_eV": 0.89, "gap_type": "indirect", "valence_top_at": "zone-boundary point k = (0, 0, 1)", "conduction_bottom_at": "near k = (0.26, 0.26, 0.01)", "least_direct_gap_eV": 2.07, "least_direct_gap_at": "near k = (0.83, 0.17, 0)", "band_gap_with_spin_orbit_eV": 0.83, "least_direct_gap_with_spin_orbit_eV": 1.94}, "ground_state": {"method": "r²SCAN+rVV10", "program": "dft", "energy_above_hull_meV_per_atom": 13, "band_gap_eV": 0.53, "band_gap_with_spin_orbit_eV": 0.48, "magnetic_order": "none"}, "notes_on_the_results": {"on_the_method": {"known_error": "In our tests on 27 semiconductors to which it gave under 1 eV, HSE06 missed the measured gap by 0.2 eV on average."}}, "run_times": {"this_property": ["HSE06 single point with band energies, 2 runs (6 atoms): 9 s (16 k-points, bands at 2 k-points) and 27 s (5×5×5 k-mesh, bands at 6 k-points) on 16 vCPUs (AMD EPYC).", "HSE06+SOC single point with band energies (6 atoms, 16 k-points, bands at 2 k-points): 43 s on 16 vCPUs (AMD EPYC).", "Together these used 21 vCPU-minutes."]}}